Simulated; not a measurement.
{"formula": "Mg3Rh4Ge", "space_group": "P4/mmm", "property": "optical response and colour of a metal", "method": {"name": "r²SCAN", "program": "dft", "known_error": "In our tests on 21 metals, its reflectance near 633 nm missed the measured one by 4 percentage points in the median, but by 19 to 28 in copper, TiN and AuAl₂, and in an earlier test by 38 in VN."}, "notes": ["The spectrum is that of independent particles, without local fields or spin–orbit coupling. The free electrons' damping isn't calculated, but taken as 0.1 eV. The transitions between bands are smeared by 0.1 eV, and their lifetimes, which would smooth peaks and dips, are left out.", "A reflectance is a flat surface's at normal incidence, and the colour is that of its mirror reflection in daylight. They and ε are means over polarisations. The film is free-standing and has that mean ε, and the sunlight is AM1.5G. The sphere is far smaller than the wavelength, and a value for a range is a mean over photon energy.", "The lowest plasmon is taken as the first energy at which ε₁ rises through zero with an ε₂ under 2, or under 5 if that zero is sharp. The strongest peak of energy loss can lie far higher. Over 8 eV ε₁ often grazes zero, so the plasmon can be many eV wide, and another zero could have counted. Its energy hasn't been tested against measurement."], "structure": {"cell": {"a": 4.308, "c": 6.139}, "sites": [["Mg", "1a", 0, 0, 0], ["Mg", "1b", 0, 0, 0.5], ["Mg", "1c", 0.5, 0.5, 0], ["Rh", "4i", 0, 0.5, 0.2616], ["Ge", "1d", 0.5, 0.5, 0.5]], "relaxed_in": "r²SCAN", "starting_structure": "a calculated one from the Open Quantum Materials Database"}, "values": {"unscreened_plasma_energy_of_free_electrons_eV": 5.71, "least_unscreened_plasma_energy_over_polarisations_eV": 5.5, "polarisation_of_plasmon_and_onset": "none, as they are those of the mean ε", "lowest_plasmon_eV": 18.34, "interband_onset_eV": null, "reflectance_percent": {"450 nm": 50, "550 nm": 55, "633 nm": 56, "650 nm": 56}, "permittivity_at_633_nm": {"ε1": -2.9, "ε2": 19}, "interband_ε2": {"0.5 eV": 22, "0.75 eV": 20, "1 eV": 18, "1.25 eV": 17, "1.5 eV": 18, "2 eV": 18, "3 eV": 10, "5 eV": 7.2}, "plasmonic_quality_−ε1/ε2_at_633_nm": 0.15, "colour_CIELAB": {"L*": 79, "a*": 0, "b*": 5, "C*": 5}, "sunlight_absorbed_by_an_opaque_piece_percent": 41, "daylight_through_a_10_nm_film_percent": 27, "width_of_hyperbolic_range_eV": 0.0, "absorption_of_a_small_sphere_in_water_um2_per_um3": {"400 to 700 nm": 19, "700 to 1350 nm": 7.1}, "mean_interband_ε2_from_800_to_2500_nm": 19}, "ground_state": {"method": "r²SCAN", "program": "dft", "energy_above_hull_meV_per_atom": 0, "magnetic_order": "none"}, "notes_on_the_results": {"notes": ["The free electrons' plasma energy is 5.71 eV (5.8 across c and 5.5 along c). The mean ε₁ first rises through zero at 4.17 eV, but with an ε₂ of 5.2 that is too damped to count as a plasmon. The lowest zero that is sharp, or has little loss, is the plasmon at 18.34 eV.", "Up to 8 eV, the mean ε₂ of the transitions between bands has local peaks of 20 at 1.8 eV and 7.8 at 5.2 eV. It is already over 1 at 0.3 eV, the lowest energy that is looked at, so no onset is given. A clear window, in which it stays under 1 just above the plasmon, is looked for only where the plasmon lies under 5 eV.", "At 633 nm, depending on the polarisation, it reflects 58% across c and 52% along c, a contrast of 6 points.", "Between 0.5 and 5 eV, a small sphere of it in water absorbs with its most prominent peak at 4.04 eV, where its cross-section for each volume is 62 μm² per μm³ and ε is −1.1 + 5.6i for the polarisation that absorbs most. The sphere's plasmon needs ε₁ near −3.5 and a small ε₂.", "From 5.96 eV to 6.23 eV, ε₁ is negative for one polarisation and positive for another, and that is the widest of several such stretches. But to count as hyperbolic it has to be larger in size than ε₂ in both, and no such range is 0.05 eV wide. Within that stretch it comes nearest at 6.03 eV, where ε is 0.14 + 5.6i across c and −0.17 + 6.2i along c."]}, "run_times": {"this_property": ["r²SCAN single point with independent-particle optics (8 atoms, 490 k-points, 56 empty bands): 20 min on 4 vCPUs (AMD EPYC)."]}}